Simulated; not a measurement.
{"formula": "SrSiO3", "space_group": "C2/c", "property": "doping limits", "method": {"name": "r²SCAN supercells of the charged native defects, at one k-point, corrected for their size, and set against HSE06's band edges", "program": "VASP 6.6.1, with our DFT code for the band edges and the permittivity, and pydefect 0.10.1 for the correction", "known_error": "Where two crystals' limits differed by 0.75 eV or more, the one with the lower value had reached the higher measured carrier density in 26 of 26 p-type pairs, mostly against three oxides, and 36 of 47 n-type ones, and in wide gaps the limits can be too hopeful by 0.7 eV or more."}, "notes": ["The limits are from vacancies of Sr, Si and O; the vacancy of a whole Si₃O₉ ion; interstitial Sr, Si and O; the antisites O on Sr, O on Si, Sr on O, Si on O and Si on Sr. Of the sites of O, only three were calculated. Net charges are in brackets, with any spin. With its electrons paired, each is taken at its usual charges, or, if it has none, at growing charges of both signs, up to one that is too great for it, and beyond 4 only as far as its ions' full charges lead. Unpaired electrons are tried where one of those states has a level for them. A listed state needn't be the defect's stable one anywhere in the gap, and at a high charge may include carriers that the host traps beside it. No molecular ion was calculated as an interstitial. The supercell has 90 atoms, and its images lie 10.9 Å apart. There, at one mean-value k-point, away from Γ, VASP relaxed 112 defect structures with PBEsol, and then, with r²SCAN, each defect's best at each charge that it held. A relaxation stops, often at its first step in the second functional, once it is predicted to gain under 4 meV more in the first or 8 meV in the second, and that gain is counted. One that runs out of steps may have up to 50 meV left. The size correction (after Kumagai and Oba) uses a static permittivity of 6.4 to 7.6 by axis.", "A limit is the Fermi level at which the first of these native defects costs nothing, and says nothing of whether a dopant dissolves or is shallow.", "The remaining notes are on the crystal's structure and ground state.", "The gap in r²SCAN is typically 20 to 30% too narrow, by our tests."], "caution": "Some of these results are doubtful; see the notes after them.", "values": {"host_band_gap_eV": 6.42, "p_type_limit_above_valence_band_eV": 1.05, "n_type_limit_below_conduction_band_eV": 0.26, "growth_for_these_limits": "the best for each doping", "are_only_lower_bounds": true}, "structure": {"cell": {"a": 12.346, "b": 7.152, "c": 10.892, "beta": 111.61}, "sites": [["Sr", "4c", 0.25, 0.25, 0], ["Sr", "8f", 0.0869, 0.2404, 0.4991], ["Si", "4e", 0, 0.8316, 0.25], ["Si", "8f", 0.1239, 0.4579, 0.2463], ["O", "4e", 0, 0.3686, 0.25], ["O", "8f", 0.0472, 0.0654, 0.8892], ["O", "8f", 0.1067, 0.3105, 0.7482], ["O", "8f", 0.127, 0.4079, 0.105], ["O", "8f", 0.2224, 0.4059, 0.3846]], "relaxed_in": "r²SCAN", "starting_structure": "a measured one from the Crystallography Open Database"}, "ground_state": {"method": "r²SCAN", "program": "our DFT code", "energy_above_hull_meV_per_atom": 0, "magnetic_order": "none"}, "notes_on_the_results": {"notes": ["Aligned by the mean electrostatic potential, HSE06's valence-band top lies 0.80 eV below r²SCAN's, and its conduction-band bottom 0.29 eV above r²SCAN's, whose gap is 5.32 eV with the supercell's settings. The chemical potentials are bounded by the crystal's competing phases, calculated in our DFT code with r²SCAN at 0 K, and by O₂ at 1000 K and 1 bar, with free energies from CODATA and the NIST-JANAF tables. Any lower form of its own formula is ignored.", "p-type limit: 1.05 eV, counted from the valence-band top into the gap. With the Fermi level there, interstitial Sr (2+) costs nothing. This is in the growth that favours p-type doping most, with chemical potentials, counted from the elements at 0 K, of −6.19 eV for Sr, −6.86 eV for Si and −1.10 eV for O, in equilibrium with O₂ gas at 1000 K and 1 bar and solid SiO₂ from the Materials Project.", "In that growth, with the Fermi level at the valence-band top, the formation energies, in the order in which the donors would pin it, are −2.09 eV for interstitial Sr (2+), −2.50 eV for interstitial Si (4+), −0.92 eV for Si on Sr (2+), −0.51 eV for the Si₃O₉ vacancy (6+), 0.49 eV for Sr on O (4+), 0.27 eV for the O vacancy (2+), 0.80 eV for the Si₃O₉ vacancy (5+, spin 1/2), 0.92 eV for interstitial Si (3+, spin 1/2), 1.85 eV for Si on O (6+), 1.08 eV for Sr on O (3+, spin 1/2), 1.82 eV for Si on O (5+, spin 1/2), 2.45 eV for Si on O (4+), 2.40 eV for Sr on O (2+), 4.75 eV for Si on O (3+, spin 1/2), 1.80 eV for the O vacancy (+, spin 1/2), 3.38 eV for Si on Sr (+, spin 1/2), 6.97 eV for Si on O (2+), 5.97 eV for O on Si (+, spin 1/2), 7.04 eV for O on Sr (+, spin 1/2), 7.86 eV for Sr on O (+, spin 1/2) and 12.35 eV for Si on O (+, spin 1/2). Where a defect costs more at a greater charge, by these energies it never takes that charge with the Fermi level in the gap. Interstitial Sr (2+) has 9 O at 2.55 to 2.92 Å and 3 Si at 2.83 Å.", "n-type limit: 0.26 eV, counted from the conduction-band bottom into the gap. With the Fermi level there, interstitial O (2−) costs nothing. This is in the growth that favours n-type doping most, with chemical potentials, counted from the elements at 0 K, of −1.91 eV for Sr, 0.00 eV for Si and −4.82 eV for O, in equilibrium with elemental Si and solid Sr₂SiO₄ from the Materials Project.", "In that growth, with the Fermi level at the conduction-band bottom, the formation energies, in the order in which the acceptors would pin it, are −0.51 eV for interstitial O (2−), −0.15 eV for the Sr vacancy (2−), 0.47 eV for O on Sr (4−), 2.62 eV for the Si vacancy (4−), 2.67 eV for Si on O (4−), 4.40 eV for O on Si (6−), 2.60 eV for Si on O (3−, spin 1/2), 1.83 eV for Si on O (2−), 5.44 eV for O on Si (5−, spin 1/2), 3.27 eV for O on Sr (3−, spin 1/2), 7.45 eV for O on Si (4−), 2.77 eV for interstitial O (−, spin 1/2), 8.61 eV for O on Si (3−, spin 1/2), 2.92 eV for Si on O (−, spin 1/2), 5.99 eV for O on Sr (2−), 4.51 eV for the Sr vacancy (−, spin 1/2), 10.23 eV for O on Si (2−), 9.86 eV for O on Sr (−, spin 1/2) and 12.89 eV for O on Si (−, spin 1/2). Where a defect costs more at a greater charge, by these energies it never takes that charge with the Fermi level in the gap. For the Si vacancy (3−) and a lower form of O on Si (6−) there is only a rough estimate from PBEsol, by which each would pin the Fermi level later. Interstitial O (2−) has 1 Si at 1.61 Å, and one Si atom has moved 1.0 Å towards it.", "HSE06 often falls short in a gap this wide. DD-RSH-CAM, a hybrid whose exact exchange follows the crystal's screening in r²SCAN, puts the band edges 8.9 eV apart, by our DFT code and without spin–orbit coupling. In oxides that is often 0.5 eV or more too wide. With its edges in place of HSE06's, the same defects would give a p-type limit of 2.84 eV and an n-type limit of 0.98 eV. That can't be trusted across so large a difference, but the limits from HSE06 are probably too hopeful.", "O on Sr (2+), O on Si (2+) and Si on Sr (3+) are left out, since each doesn't hold that charge here, and takes electrons from the valence band or from distant atoms. Sr on O (2−) and Sr on O (−) are left out, since each doesn't hold that charge here, and gives electrons to the conduction band or to distant atoms. Whether a defect holds a charge was tested only in PBEsol or r²SCAN, so a state that is left out might be held with the Fermi level between r²SCAN's band edge and HSE06's. The n-type limit lies beyond r²SCAN's own band edge, so such a state could pin the Fermi level sooner. One of the runs for O on Sr (4−) gave no usable energy, so a cheaper form may have been missed. A hole or an electron in a wide orbital that is made of a band's own states is taken to move with that band's edge from r²SCAN to HSE06. The formation energies above include that change, which is 0.80 eV for O on Sr (+, spin 1/2)."]}, "run_times": {"this_property": ["Our DFT code, r²SCAN single point (30 atoms, 24 k-points): 13 s on 4 vCPUs (AMD EPYC).", "Our DFT code, HSE06 single point with band energies (30 atoms, 15 k-points, bands at 1 k-point): 87 s on 16 vCPUs (AMD EPYC).", "Our DFT code, r²SCAN single point with band energies (30 atoms, 48 k-points, bands at 4 k-points): 8 s on 16 vCPUs (AMD EPYC).", "Our DFT code, r²SCAN DFPT Γ-point phonons, permittivity and Born charges with their ground state (30 atoms, 24 k-points, further k-points of its own for the field's response): 66 s on 16 vCPUs (AMD EPYC).", "pydefect, finite-size charge corrections, 150 runs: 1 to 4 s each on 4 vCPUs, summing to 5.5 min.", "Our DFT code, r²SCAN DFPT permittivity and Born charges with their ground state (30 atoms, 24 k-points, further k-points of its own for the field's response): 17 s on 16 vCPUs (AMD EPYC).", "Our DFT code, RPA@r²SCAN dielectric matrix at one q-point with its ground state (30 atoms, 3 k-points, 1,865 empty bands, 150 eV screening cutoff): 88 s on 16 vCPUs (AMD EPYC).", "Our DFT code, DD-RSH-CAM single point (30 atoms, 15 k-points): 96 s on 16 vCPUs (AMD EPYC).", "Our DFT code, DD-RSH-CAM's screened stand-in single point with band energies (30 atoms, 15 k-points, bands at 1 k-point): 1.9 min on 16 vCPUs (AMD EPYC).", "Its runs, timed or not, include those on the perfect crystal, and any on an element, but not those behind its hull of competing phases."]}}